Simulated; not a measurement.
{"material": "amorphous Ge₄₉Sb₁₅S₃₆", "family": "infrared chalcogenide glasses", "design": {"base": "Ge", "second": "Sb", "second_percent": 15, "third": "S", "third_percent": 36, "fourth": null, "fourth_percent": 0}, "nominal_atomic_percent": {"Ge": 49.0, "S": 36.0, "Sb": 15.0}, "method": "One cell of this glass, which learned potentials quenched from the melt and DFT then relaxed. One cell's values scatter about the glass's. The melts were cooled under a load, which was chosen to bring six trial glasses near their measured densities. So fast a quench leaves more disorder than a real glass has, and the composition may really crystallise or unmix. VASP then calculated the cells in r²SCAN+rVV10 at one k-point, without spin. A cell counts as relaxed if no force is over 0.15 eV/Å. A learned potential proposes how the ions follow a strain or a field, and directions in which it slides are pinned. That can leave one cell's modulus a fifth too high. The moduli are Voigt's averages, an upper bound. Neighbours are counted within 0.4 Å of the sum of their covalent radii but not across four-membered rings, and their means are over the atoms. The mean bond length averages each kind of bond's median. The formation energy is from the elements' crystals and molecules, whose runs had their own cutoff and k-meshes, with no correction. The electrons' responses are plain r²SCAN's. The spectrum is of independent electrons on a finer mesh, with the empty bands raised by HSE06's shift. Tauc's line is fitted where α is 100,000 to 400,000 per cm. The index is at 1550 nm, from that spectrum alone. The index leaves out the defects' absorption, below the Tauc gap or under 0.25 eV in r²SCAN. A nearly gapless cell's index can be a fifth from the others'.", "check_against_measurements": {"summary": "Against measurements on chalcogenide films and glasses, this method's mean error, and its root-mean-square error in a change, were: density 3% low and 4% (32 cases, and 1 with no value); Young's modulus 14% low and 20% (32 cases); index 7% high and 11% (18 cases); dielectric constant κ 4% high and 24% (8 cases, and 2 with no value); Tauc gap 22% low and 29% (27 cases). Over amorphous materials of all sorts, they were 1% high and 2% for 50 bond lengths, and 1% high and 13% for 53 coordination numbers. Between like materials the Tauc gap did no better than predicting no change. There were too few cases to judge dielectric constant κ. No formation energy or thermal conductivity was compared.", "properties": {"density": {"bar": "met", "least_change_taken_as_resolved": "10%"}, "Young's modulus": {"bar": "missed, with an error in a change of 20%, against a bar of 13% and 44% for predicting no change", "least_change_taken_as_resolved": "22%"}, "refractive index": {"bar": "missed, with an error in a change of 11%, against a bar of 3.5% and 22% for predicting no change", "least_change_taken_as_resolved": "13%"}, "mean bond length": {"bar": "missed, with an error in a change of 2.7% among films, against a bar of 2% and 22% for predicting no change", "least_change_taken_as_resolved": "4%"}, "mean coordination number": {"bar": "missed, with an error in a change of 13% (15% among films), against a bar of 10% and 69% for predicting no change", "least_change_taken_as_resolved": "17%"}}, "failed": {"Tauc gap, between like materials": "an error in a change of 29%, against a bar of 9% and 24% for predicting no change"}}, "atoms_in_the_cell": {"Ge": 48, "S": 35, "Sb": 14}, "density_g_per_cm3": 4.419, "youngs_modulus_gpa": 46.058, "mean_coordination": 3.113, "mean_bond_length_angstrom": 2.48, "formation_energy_ev_per_atom": -0.065, "refractive_index": 4.014, "tauc_gap_ev": 0.617, "bulk_modulus_gpa": 31.354, "shear_modulus_gpa": 18.347, "hse06_gap_between_levels_at_gamma_ev": 0.986, "failures": ["It gave no response to a field. The electrons didn't reach self-consistency."], "structure_from_the_learned_potential": {"cubic_cell_side_angstrom": 13.35, "positions_angstrom": {"Ge": [[8.467, 8.656, 10.573], [6.125, 7.638, 4.402], [10.458, 2.822, 11.754], [8.673, 4.367, 4.156], [8.904, 9.666, 0.478], [0.384, 0.277, 9.532], [9.091, 2.162, 9.807], [7.832, 12.435, 12.37], [5.451, 3.869, 8.858], [13.049, 1.716, 0.995], [3.032, 11.056, 11.942], [6.318, 13.124, 10.375], [9.483, 3.334, 7.718], [6.674, 2.224, 10.322], [11.617, 4.917, 2.505], [1.15, 13.146, 1.767], [12.798, 10.486, 5.682], [3.128, 3.117, 8.339], [11.6, 0.831, 12.618], [3.063, 2.123, 4.104], [4.71, 7.938, 8.942], [3.07, 9.492, 9.966], [4.091, 9.728, 0.509], [3.491, 7.396, 6.769], [8.999, 9.437, 5.32], [3.677, 5.105, 12.206], [3.779, 0.804, 1.003], [5.209, 5.842, 10.258], [6.331, 11.605, 3.174], [12.846, 8.322, 4.625], [12.536, 11.583, 2.44], [12.96, 0.073, 7.259], [3.927, 13.176, 11.05], [10.427, 13.275, 7.163], [13.086, 3.514, 8.317], [13.13, 9.427, 9.306], [10.922, 7.73, 7.66], [8.591, 11.858, 6.135], [5.465, 4.93, 2.622], [7.386, 7.381, 12.474], [10.507, 7.961, 3.761], [2.729, 3.843, 5.966], [1.018, 7.107, 6.186], [6.668, 2.847, 12.745], [0.097, 9.277, 2.449], [3.381, 7.593, 12.709], [9.699, 0.002, 0.464], [2.868, 7.788, 3.581]], "S": [[1.321, 0.606, 4.06], [8.82, 3.3, 0.138], [8.089, 12.849, 4.131], [7.921, 8.017, 6.787], [12.743, 2.227, 10.105], [10.671, 5.693, 4.508], [11.229, 4.762, 8.016], [7.446, 9.483, 3.558], [7.0, 11.097, 0.711], [7.684, 5.842, 2.779], [1.556, 4.61, 9.078], [4.834, 7.263, 2.34], [5.418, 8.615, 11.873], [7.418, 5.835, 10.684], [9.777, 0.04, 9.375], [1.994, 7.722, 10.849], [10.497, 7.867, 9.985], [1.72, 10.302, 8.295], [4.308, 5.496, 5.716], [13.245, 7.257, 8.234], [3.224, 1.582, 12.251], [10.585, 11.378, 1.184], [0.072, 2.177, 6.558], [5.66, 4.772, 0.148], [11.58, 10.275, 7.636], [3.078, 2.83, 1.993], [5.046, 1.097, 4.323], [0.907, 11.375, 12.681], [4.152, 9.011, 5.298], [9.232, 10.67, 11.612], [2.304, 9.796, 2.468], [0.786, 4.959, 5.548], [9.868, 1.829, 6.121], [11.437, 11.774, 4.424], [6.204, 1.117, 0.715]], "Sb": [[6.309, 12.395, 7.598], [13.081, 7.764, 0.311], [1.603, 12.094, 5.991], [0.753, 3.882, 13.149], [6.898, 9.419, 8.491], [11.557, 2.343, 3.121], [10.494, 6.448, 0.601], [0.795, 5.708, 2.012], [2.905, 0.453, 8.665], [7.25, 4.357, 6.678], [5.744, 1.839, 6.585], [8.803, 1.754, 2.309], [12.418, 12.025, 11.164], [11.851, 5.08, 11.774]]}}, "structure_relaxed_by_dft": {"cubic_cell_side_angstrom": 13.337, "positions_angstrom": {"Ge": [[8.602, 8.588, 10.666], [6.125, 7.571, 4.431], [10.4, 2.739, 11.783], [8.716, 4.443, 4.168], [9.086, 9.64, 0.442], [0.44, 0.316, 9.521], [9.068, 2.13, 9.812], [7.84, 12.316, 12.33], [5.39, 3.872, 8.888], [13.068, 1.666, 1.014], [3.008, 11.056, 12.022], [6.276, 13.074, 10.391], [9.422, 3.354, 7.748], [6.646, 2.193, 10.309], [11.602, 4.985, 2.466], [1.168, 12.992, 1.632], [12.839, 10.523, 5.659], [3.086, 3.123, 8.274], [11.591, 0.77, 12.643], [3.042, 2.077, 4.099], [4.733, 7.979, 9.052], [3.038, 9.513, 10.01], [4.006, 9.78, 0.672], [3.474, 7.393, 6.804], [8.941, 9.469, 5.372], [3.68, 5.167, 12.201], [3.765, 0.874, 0.914], [5.224, 5.84, 10.29], [6.32, 11.547, 3.097], [12.813, 8.356, 4.577], [12.434, 11.605, 2.357], [12.93, 0.108, 7.265], [3.881, 13.174, 11.02], [10.414, 13.275, 7.153], [13.05, 3.537, 8.307], [13.114, 9.403, 9.299], [10.929, 7.719, 7.574], [8.581, 11.855, 6.145], [5.577, 4.82, 2.607], [7.365, 7.345, 12.527], [10.449, 8.021, 3.76], [2.722, 3.825, 5.909], [1.029, 7.1, 6.102], [6.604, 2.801, 12.733], [13.337, 9.255, 2.351], [3.561, 7.676, 12.672], [9.626, 13.32, 0.455], [2.865, 7.714, 3.618]], "S": [[1.296, 0.565, 4.01], [8.777, 3.33, 0.113], [7.93, 12.864, 4.22], [7.926, 8.083, 6.922], [12.765, 2.252, 10.114], [10.701, 5.782, 4.529], [11.183, 4.789, 8.021], [7.387, 9.459, 3.591], [7.053, 10.92, 0.631], [7.788, 5.841, 2.687], [1.544, 4.66, 9.034], [4.866, 7.154, 2.369], [5.542, 8.706, 11.703], [7.443, 5.824, 10.688], [9.749, 0.001, 9.359], [2.028, 7.683, 10.892], [10.583, 7.832, 9.93], [1.745, 10.344, 8.318], [4.287, 5.484, 5.692], [13.238, 7.246, 8.149], [3.358, 1.742, 12.108], [10.204, 11.45, 1.614], [0.002, 2.206, 6.526], [5.69, 4.759, 0.139], [11.597, 10.289, 7.596], [3.092, 2.876, 2.01], [5.014, 1.032, 4.348], [0.823, 11.299, 12.68], [4.199, 8.961, 5.26], [9.379, 10.684, 11.595], [2.249, 9.732, 2.431], [0.788, 4.941, 5.446], [9.774, 1.849, 6.14], [11.528, 11.908, 4.441], [6.182, 1.057, 0.719]], "Sb": [[6.325, 12.27, 7.696], [13.022, 7.734, 0.207], [1.619, 12.182, 5.967], [0.703, 3.837, 13.068], [6.94, 9.425, 8.714], [11.574, 2.382, 3.123], [10.432, 6.429, 0.507], [0.821, 5.671, 1.908], [2.96, 0.42, 8.555], [7.081, 4.304, 6.737], [5.72, 1.706, 6.625], [8.857, 1.819, 2.243], [12.384, 12.04, 11.087], [11.769, 5.018, 11.703]]}}, "run_times": ["melt and quench on a learned NEP in LAMMPS, and an anneal on PET-MAD-S 1.6, 6 runs (97 to 103 atoms): 813 to 1,498 s each on 4 vCPUs (AMD EPYC, Intel Xeon).", "r²SCAN+rVV10 relaxation in VASP, 6 runs (97 to 103 atoms): 538 to 1,051 s each on 16 vCPUs (AMD EPYC).", "r²SCAN response to a field in VASP, with no result, 2 runs: 141 to 2,929 s each on 16 vCPUs (AMD EPYC, Intel Xeon).", "r²SCAN+rVV10 elastic constants in VASP, 6 runs (97 to 103 atoms): 567 to 1,402 s each on 16 vCPUs (AMD EPYC, Intel Xeon).", "HSE06 levels in VASP, 4 runs (97 to 103 atoms): 160 to 180 s each on 16 vCPUs (AMD EPYC).", "r²SCAN optical spectrum in VASP, 4 runs (97 to 103 atoms): 353 to 714 s each on 16 vCPUs (AMD EPYC, Intel Xeon).", "r²SCAN response to a field in VASP, 2 runs (103 atoms): 1,772 to 3,643 s each on 16 vCPUs (AMD EPYC, Intel Xeon).", "r²SCAN+rVV10 force constants in VASP, 2 runs (103 atoms): 674 to 685 s each on 16 vCPUs (AMD EPYC, Intel Xeon)."]}